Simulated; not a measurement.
{"formula": "Ni5Pt", "space_group": "Cm", "property": "magnetocrystalline anisotropy and orbital moments", "method": {"name": "r²SCAN with spin–orbit coupling, in the projected form, by second variation, summed by tetrahedra, without the spins' canting", "program": "dft", "known_error": "On 20 ferromagnetic metals in our tests, given their measured structures and orders, it had the measured easy direction for 16 and the anisotropy constant within a factor of two for 10, but another order can reverse its sign. r²SCAN has no unique form for spins that can tilt. On 60 random magnets with small cells, in the DFT code but with smearing, older PAW data and coarser k-meshes, the spin–orbit part in its multicollinear form, which we trust less, differed from the projected form's by a median of 21%, and had the other sign for 6."}, "notes": ["The anisotropy field is 2K/M, the magnetic hardness is √(K/μ₀M²), and the bound on the energy product is for a coercivity as large as that field.", "With so heavy an element, second variation can be a third off a self-consistent result.", "The anisotropy is for 0 K, and includes the dipolar energy. We haven't tested the orbital moments against measurements.", "An element's sites are numbered as they come in the structure.", "The remaining notes are on the crystal's structure and ground state.", "r²SCAN can give a metal moments that are too large, or that the real one lacks, and can choose the wrong order."], "caution": "The crystal's structure or ground state is in some doubt; see the notes after the results.", "values": {"anisotropy_constant_MJ_per_m3": 1.27, "anisotropy_energy_meV_per_magnetic_atom": 0.11, "easy_axis": "[1 0 0.59]", "hard_axis": "b", "direction_is_clear_of_the_k_point_error": true, "anisotropy_field_T": 4.6, "magnetic_hardness_parameter": 1.83, "bound_on_the_energy_product_kJ_per_m3": 95, "spin_magnetisation_T": 0.69, "orbital_moments_μB": {"spins along [1 0 0.59]": {"Ni1": 0.048, "Ni2": 0.049, "Ni3": 0.039, "Ni4": 0.053, "Ni5": 0.051, "Pt": 0.082}, "spins along [−0.07 0 1]": {"Ni1": 0.023, "Ni2": 0.043, "Ni3": 0.055, "Ni4": 0.048, "Ni5": 0.066, "Pt": 0.09}}}, "structure": {"cell": {"a": 9.32, "b": 2.591, "c": 5.962, "beta": 106.33}, "sites": [["Ni", "2a", 0, 0, 0], ["Ni", "2a", 0.0489, 0, 0.5748], ["Ni", "2a", 0.343, 0, 0.6491], ["Ni", "2a", 0.3891, 0, 0.2665], ["Ni", "2a", 0.6694, 0, 0.3304], ["Pt", "2a", 0.7163, 0, 0.9209]], "relaxed_in": "r²SCAN", "starting_structure": "a calculated one from the Alexandria database"}, "ground_state": {"method": "r²SCAN", "program": "dft", "energy_above_hull_meV_per_atom": 77, "magnetic_order": "ferromagnetic"}, "notes_on_the_results": {"notes": ["Spin–orbit coupling is added to the collinear state by second variation. In r²SCAN the spin moments within atomic spheres are Ni1 0.86, Ni2 0.81, Ni3 0.81, Ni4 0.80, Ni5 0.87, Pt 0.30 μB. The magnetic atoms are taken to be those of Ni1, Ni2, Ni3, Ni4 and Ni5.", "The easiest direction is [1 0 0.59]. Spins along [−0.07 0 1] cost 0.109 meV per magnetic atom more, and along b, the hardest, 0.388. The barrier between the first two is K = 1.27 MJ/m³, to within about 0.21 from the k-points and how they are summed.", "In meV per magnetic atom, the energy along [−0.07 0 1] less that along [1 0 0.59] is made of +0.074 from spin–orbit coupling in second variation with smearing, +0.036 from removing the smearing and +0.000 from the dipolar fields between the atoms (without a sample's shape). Half the change in each element's spin–orbit energy is Ni −0.034, Pt +0.114. That splits what two elements cause together equally between them, and would add up to the first part if second order were exact.", "Orbital moments are means over a site's atoms, projected on orthogonalised (Löwdin) atomic orbitals, in second variation, and positive where parallel to the atom's spin.", "The dipolar part is summed over the spin density of the run without spin–orbit coupling. It leaves out each atom's field on itself, taking an atom to be all the points that lie nearest to it.", "In its projected form, r²SCAN sees the spin density only along the direction that is being tested, so a tilt of the spins away from that direction has no exchange field. Symmetry lets the spins cant when they lie along some of these directions. The projected form leaves out the energy of that canting, which can exceed the whole anisotropy, and reverse its sign.", "The finest k-mesh has 15,876 points. The directions' energies are summed on it by tetrahedra, which have no smearing but converge more slowly with the k-mesh. The density, the spin and orbital moments and the elements' shares have a Gaussian smearing of 0.1 eV. The PAW data and the cutoff, of 627 eV, are the defaults of the DFT code.", "The remaining notes are on the crystal's structure and ground state.", "Another structure of this formula, one from Alexandria in space group Cmmm, lies 69 meV per atom below the crystal."]}, "run_times": {"this_property": ["r²SCAN single point (6 atoms, 588 k-points, spin-polarised): 52 s on 8 vCPUs (Intel Xeon).", "NumPy and SciPy, dipolar sum over the spin density: 3 s on 8 vCPUs (Intel Xeon).", "r²SCAN single point with force-theorem magnetic anisotropy, continued from the converged state, 2 runs (6 atoms, 588 k-points, spin-polarised): 7.6 min (4,704-point k-mesh for the non-self-consistent bands) and 25 min (15,876-point k-mesh for the non-self-consistent bands) on 8 vCPUs (Intel Xeon).", "Together these used 4.4 vCPU-hours."]}}